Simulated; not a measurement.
{"formula": "ThCu2Sn2", "space_group": "P4/nmm", "property": "Mössbauer parameters", "of": {"nucleus": "119Sn"}, "method": {"name": "r²SCAN", "program": "dft", "known_error": "In our tests its isomer shifts missed 27 measured ones by 0.12 mm/s on average, and its splittings were typically a quarter off, and too large for tin(II)."}, "notes": ["The parameters are for atoms at rest. Velocities are for the γ ray of 23.87 keV. The splitting has the sign of eQVzz, for the excited level's tabulated quadrupole moment Q of −132 mb (Stone, IAEA, INDC(NDS)-0833, 2021). A site's number counts its element's sites in the structure's order.", "The isomer shift is against CaSnO₃ or SnO₂, from the density at the nucleus by a straight line that is fitted to the measured shifts of 27 sites. How well it ranks similar crystals hasn't been tested.", "Spin–orbit coupling is left out, which can move the gradients at and beside Th and Sn. In our tests it moved some heavy elements' by next to nothing, and Bi's in Bi₂Se₃ by over half.", "The remaining notes are on the crystal's structure and ground state.", "r²SCAN puts grey tin, the reference for Sn, about 0.1 eV per atom too far below white tin, the metal (against the real difference in Mehl et al., arXiv:2010.07168). So a metal's formation energy can be about 0.1 eV too high for each Sn atom, as our fit to measured intermetallics also finds, with a wide scatter. That changes its energy above the hull only where elemental Sn is a competing phase."], "caution": "The crystal's structure or ground state is in some doubt; see the notes after the results.", "structure": {"origin_choice": 2, "cell": {"a": 4.439, "c": 10.545}, "sites": [["Th", "2c", 0.25, 0.25, 0.2394], ["Cu", "2a", 0.75, 0.25, 0], ["Cu", "2c", 0.25, 0.25, 0.6356], ["Sn", "2b", 0.75, 0.25, 0.5], ["Sn", "2c", 0.25, 0.25, 0.872]], "relaxed_in": "r²SCAN", "starting_structure": "a calculated one from the Materials Project"}, "values": {"sites": {"Sn1": {"isomer_shift_mm_per_s": 1.88, "quadrupole_splitting_mm_per_s": 1.42, "Vzz_1e21_V_per_m2": -17.2, "asymmetry": 0, "Vzz_axis": "along c"}, "Sn2": {"isomer_shift_mm_per_s": 1.56, "quadrupole_splitting_mm_per_s": -0.14, "Vzz_1e21_V_per_m2": 1.73, "asymmetry": 0, "Vzz_axis": "along c (towards a neighbouring Cu)"}}, "mean_isomer_shift_mm_per_s": 1.72}, "ground_state": {"method": "r²SCAN", "program": "dft", "energy_above_hull_meV_per_atom": 12, "magnetic_order": "none"}, "notes_on_the_results": {"notes": ["By Löwdin's projections, Sn1's valence shell holds 1.44 s and 2.99 p electrons, of which the p orbital along the axis of Vzz holds 1.17 electrons, and the two across it 0.91 each on average; Sn2's valence shell holds 1.38 s and 3.35 p electrons, of which the p orbital along the axis of Vzz holds 1.11 electrons, and the two across it 1.12 each on average. These counts move charge from anions to cations, so they compare only between sites with like neighbours, and to about 0.03 electron. In our tests such counts followed large changes of a gradient, but not always those of about 10%. In a few test crystals an s electron was worth about +3.6 mm/s of shift, and a p electron −0.4.", "The remaining notes are on the crystal's structure and ground state.", "Learned potentials relaxed some other structures of this formula and put them higher, and DFT didn't calculate them, so one may still be lower."]}, "run_times": {"this_property": ["r²SCAN single point with electric field gradients, 2 runs (10 atoms): 15 s (968 k-points) and 19 s (1,960 k-points) on 16 vCPUs (AMD EPYC).", "r²SCAN single point (10 atoms, 432 k-points): 37 s on 4 vCPUs (AMD EPYC).", "Together these used 12 vCPU-minutes."]}}